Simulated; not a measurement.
{"formula": "Ag2AlS3", "space_group": "Imm2", "property": "optical response and colour of a metal", "method": {"name": "r²SCAN", "program": "dft", "known_error": "In our tests on 21 metals, its reflectance near 633 nm missed the measured one by 4 percentage points in the median, but by 19 to 28 in copper, TiN and AuAl₂, and in an earlier test by 38 in VN."}, "notes": ["The spectrum is that of independent particles, without local fields or spin–orbit coupling. The free electrons' damping isn't calculated, but taken as 0.1 eV. The transitions between bands are smeared by 0.1 eV, and their lifetimes, which would smooth peaks and dips, are left out.", "A reflectance is a flat surface's at normal incidence, and the colour is that of its mirror reflection in daylight. They and ε are means over polarisations. The film is free-standing and has that mean ε, and the sunlight is AM1.5G. The sphere is far smaller than the wavelength, and a value for a range is a mean over photon energy. The dip is the lowest clear local minimum from 390 to 750 nm, and its place is only rough.", "r²SCAN puts the filled d bands of Ag too high, so any transitions from them begin too low, in a true metal by some tenths of an eV.", "The lowest plasmon is taken as the first energy at which ε₁ rises through zero with an ε₂ under 2, or under 5 if that zero is sharp. The strongest peak of energy loss can lie far higher."], "structure": {"cell": {"a": 3.71, "b": 11.72, "c": 5.994}, "sites": [["Ag", "4d", 0, 0.3376, 0], ["Al", "2a", 0, 0, 0.0189], ["S", "2b", 0, 0.5, 0.2958], ["S", "4d", 0, 0.1581, 0.2298]], "relaxed_in": "r²SCAN", "starting_structure": "a calculated one from the Alexandria database"}, "values": {"unscreened_plasma_energy_of_free_electrons_eV": 1.73, "least_unscreened_plasma_energy_over_polarisations_eV": 1.23, "polarisation_of_plasmon_and_onset": "along a", "lowest_plasmon_eV": 2.02, "interband_onset_eV": null, "width_of_clear_window_above_plasmon_eV": 0.0, "reflectance_percent": {"450 nm": 14, "550 nm": 9, "633 nm": 13, "650 nm": 13}, "permittivity_at_633_nm": {"ε1": 2.2, "ε2": 0.86}, "dip_in_reflectance": {"wavelength_nm": 560, "reflectance_percent": 9}, "interband_ε2": {"0.5 eV": 14, "0.75 eV": 25, "1 eV": 7.3, "1.25 eV": 3.8, "1.5 eV": 0.76, "2 eV": 0.72, "3 eV": 0.6, "5 eV": 5.1}, "colour_CIELAB": {"L*": 38, "a*": 10, "b*": -9, "C*": 13}, "sunlight_absorbed_by_an_opaque_piece_percent": 72, "daylight_through_a_10_nm_film_percent": 94, "width_of_hyperbolic_range_eV": 0.27, "absorption_of_a_small_sphere_in_water_um2_per_um3": {"400 to 700 nm": 3.9, "700 to 1350 nm": 20}, "mean_interband_ε2_from_800_to_2500_nm": 11}, "ground_state": {"method": "r²SCAN", "program": "dft", "energy_above_hull_meV_per_atom": 85, "magnetic_order": "none"}, "notes_on_the_results": {"notes": ["The free electrons' plasma energy is 1.73 eV (2.3 along a, 1.4 along b and 1.2 along c). The plasmon is given for light polarised along a, where the crystal conducts best. That polarisation's ε₁ first rises through zero at 0.41 eV, but with an ε₂ of 13 that is too damped to count as a plasmon. The lowest zero that is sharp, or has little loss, is the plasmon at 2.02 eV. By axis, the lowest plasmons are: 2.02 eV (a zero at 0.41 eV is too damped) along a, 1.38 eV (a zero at 0.50 eV is too damped) along b and 1.38 eV (a zero at 0.14 eV is too damped) along c.", "Up to 8 eV, the mean ε₂ of the transitions between bands has local peaks of 26 at 0.7 eV and 8.0 at 6.2 eV. For light polarised along a, the ε₂ of the transitions between bands is already over 1 at 0.3 eV, the lowest energy that is looked at, so no onset is given. But it falls under 1 higher up. Counting only energies below 5 eV, it stays there longest from 2.09 eV, and that stretch ends at 4.13 eV. It is over 1 at the plasmon, so no clear window, in which it would stay under 1, opens there.", "At 633 nm, by axis, ε is −0.13 + 1.7i along a, 3.5 + 0.26i along b and 3.3 + 0.58i along c. Depending on the polarisation, it reflects 21% along a, 9% along b and 9% along c, a contrast of 12 points.", "Between 0.5 and 5 eV, a small sphere of it in water absorbs with its most prominent peak at 1.54 eV, where its cross-section for each volume is 43 μm² per μm³ and ε is −3.4 + 1.3i for the polarisation that absorbs most. The sphere's plasmon needs ε₁ near −3.5 and a small ε₂.", "From 1.41 eV to 1.68 eV the crystal is hyperbolic: ε₁ is negative for one polarisation and positive for another, and in both larger in size than ε₂. The loss matters least at 1.45 eV, where ε is −5.3 + 1.7i along a, 0.99 + 0.30i along b and 0.98 + 0.78i along c. Its lower end is set by the positive ε₁, and just beyond it ε is 0.32 + 0.44i along b. Its upper end is set by the negative ε₁, and just beyond it ε is −1.1 + 1.2i along a."]}, "run_times": {"this_property": ["r²SCAN single point with independent-particle optics (6 atoms, 480 k-points, 240-point k-mesh for the optics, 68 bands, k·p interpolation between the k-points): 62 s on 4 vCPUs (Intel Xeon)."]}}